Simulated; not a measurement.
{"formula": "InGeSe3", "space_group": "P-31m", "property": "one free layer's structure and bands, and the energy to peel it off the crystal", "method": {"name": "r²SCAN+rVV10, with HSE06 for the gap that is marked so", "program": "dft", "known_error": "In our tests its exfoliation energies lay within the wide scatter of measurements for three crystals and 35% under the one measurement for a fourth, the gaps of 11 monolayers were on average a fifth narrower than tunnelling spectra give on a substrate (which itself narrows them), and the ionisation energies of three dichalcogenides were within 0.15 eV of the usual values on a substrate, so that with the narrow gaps their affinities came out 0.4 to 0.6 eV too large, while wide-gap BN's ionisation energy was 1.5 eV too small. Those tests were all without HSE06."}, "notes": ["The layer's values leave out spin–orbit coupling.", "The shortest contact between the crystal's layers is Se–Se.", "The layer was relaxed with about 14 Å of vacuum between its images, keeping its symmetry, and wasn't tested for distortions or unstable vibrations. Its cell is converged to about 0.3% by its stress, with any steps made between relaxations in fixed cells.", "The space group and the ground state are the bulk crystal's, as are the sizes of the errors in the later notes, though their warnings about the method hold for the layer too."], "caution": "Some of these results are doubtful; see the notes after them.", "values": {"exfoliation_energy_meV_per_Å2": 16.4, "exfoliation_energy_meV_per_atom": 62, "exfoliation_energy_from_a_better_stacking_meV_per_Å2": 17.0, "layer_band_gap_eV": 1.83, "layer_gap_is_direct": null, "layer_least_direct_gap_eV": 1.85, "layer_least_direct_gap_at": "Γ", "layer_band_gap_hse06_eV": 2.25, "layer_ionisation_energy_eV": 6.29, "layer_electron_affinity_eV": 4.46, "layer_magnetic_order": "none", "layer_thickness_between_outermost_nuclei_Å": 3.55, "layer_strain_when_freed_percent": 0.0, "layer_spacing_in_the_crystal_Å": 6.79, "shortest_contact_between_layers_Å": 3.82}, "structure": {"free_layer": {"layer_group_in_its_standard_setting": "p-31m", "cell": {"a": 6.6, "b": 6.6, "gamma": 120.0}, "columns": ["element", "x", "y", "height_Å"], "atoms": [["In", 0.3333, 0.6667, 0.0], ["In", 0.6667, 0.3333, 0.0], ["Ge", 0.0, 0.0, -1.182], ["Ge", 0.0, 0.0, 1.182], ["Se", 0.0, 0.3462, -1.776], ["Se", 0.3462, 0.0, -1.776], ["Se", 0.6538, 0.6538, -1.776], ["Se", 0.0, 0.6538, 1.776], ["Se", 0.3462, 0.3462, 1.776], ["Se", 0.6538, 0.0, 1.776]], "relaxed_in": "r²SCAN+rVV10"}, "bulk_crystal": {"cell": {"a": 6.6, "c": 6.791}, "sites": [["In", "2c", "1/3", "2/3", 0], ["Ge", "2e", 0, 0, 0.174], ["Se", "6k", 0.3459, 0, 0.2621]], "relaxed_in": "r²SCAN+rVV10", "starting_structure": "a calculated one, made by putting other elements into a structure from the Materials Project or the Crystallography Open Database and relaxing it with the learned potential PET-OMat"}}, "ground_state": {"method": "r²SCAN+rVV10", "program": "dft", "energy_above_hull_meV_per_atom": 0, "magnetic_order": "none"}, "notes_on_the_results": {"notes": ["By an estimate from runs of rigid layers, the crystal would gain 0.6 meV/Å² by sliding its layers to another stacking.", "The layer's gap comes out indirect, with its valence top at K and its conduction bottom at Γ, but by under 0.1 eV, too little for the method to settle.", "In HSE06, by the DFT code, at the same positions and without spin–orbit coupling, the layer's gap is 2.25 eV, direct or nearly so. The crystal's gap in HSE06 is 1.40 eV.", "The remaining notes are on the crystal's structure and ground state.", "At its size, the gap in r²SCAN+rVV10 is typically 20 to 40% too narrow, by our tests, and can be under half the real one."]}, "run_times": {"this_property": ["r²SCAN+rVV10 single point, 7 runs (10 atoms): from 9 s to 37 s (both of those: 4×4×4 k-mesh) on 4 vCPUs, summing to 2.9 min.", "r²SCAN+rVV10 relaxation in a fixed cell, 2 runs (10 atoms, 16 k-points, cell with vacuum): 32 s (3 steps) and 2.5 min (4 steps) on 4 vCPUs.", "r²SCAN+rVV10 single point with band energies (10 atoms, 16 k-points, bands at 18 k-points, cell with vacuum): 16 s on 4 vCPUs (AMD EPYC).", "r²SCAN+rVV10 single point with band energies, 2 runs (10 atoms, 16 k-points, cell with vacuum): 8 s (bands at 30 k-points) and 23 s (bands at 47 k-points) on 16 vCPUs.", "HSE06 single point with band energies (10 atoms, 32 k-points, bands at 4 k-points, cell with vacuum): 1.8 min on 32 vCPUs (Intel Xeon).", "HSE06 single point with band energies (10 atoms, 4×4×4 k-mesh, bands at 1 k-point): 64 s on 16 vCPUs (Intel Xeon).", "Together these used 1.8 vCPU-hours."]}}